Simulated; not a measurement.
{"formula": "K2TiO3", "space_group": "Cmcm", "property": "core-level shift in X-ray photoemission", "of": {"line": "O 1s", "reference": "IrO₂, in space group 136"}, "method": {"name": "r²SCAN without spin–orbit coupling, with a core electron taken out of one atom in a supercell of 48 atoms, and the valence electrons relaxed (ΔSCF). Our own script subtracts the reference crystal's result", "program": "VASP 6.6.1, with our DFT code and pydefect 0.10.1 for a charged supercell's images", "known_error": "In our tests on 16 lines of oxides with a gap, 11 shifts were 0.4 to 1.5 eV above the measured ones, by 1.1 on average, and the others, which were Ti's and those of the narrow-gap Bi₂O₂Se, were up to 0.8 below them."}, "notes": ["The hole leaves the supercell charged. The screening part includes a correction of +0.71 eV for its periodic images, with the electrons' permittivity of 2.8 to 3.5 that our DFT code gives in r²SCAN.", "Counted from the valence band's top, as the known error's measurements of such crystals are too, a shift tells as much of that top as of the atom's charge. Counted from the Fermi level, as most spectra are, the line would lie higher by up to that top's real distance from the conduction band. The top is r²SCAN's, whose error differs between kinds of state, so a small shift between two crystals with unlike tops may be the functional's.", "The sites of O are numbered as the structure lists them, and a value without a site is the mean over its atoms.", "A positive shift is a higher binding energy than the reference's. The initial-state part is from the level's depth in the ground state, and the screening part is positive where the hole is screened less well than in the reference. Satellites, vibrations and surfaces are left out.", "The level's depth is from the crystal's own cell, and the screening part from two runs of the supercell with the same settings, with the hole and without. There the hole's atom is a species of its own, and the others may have softer PAW files.", "The reference was calculated at its measured structure.", "The remaining notes are on the crystal's structure and ground state.", "In a wide-gap oxide of Ti, V, Nb, Ta, Mo or W, the gap in r²SCAN is typically 0 to 15% below the measured edge of absorption, by our tests."], "values": {"binding_energy_from_the_valence_band_top_eV": 527.73, "binding_energy_shift_eV": -2.27, "initial_state_part_eV": -3.86, "screening_part_eV": 1.59, "binding_energy_from_the_valence_band_top_by_site_eV": {"O1": 527.76, "O2": 527.71}, "binding_energy_shift_by_site_eV": {"O1": -2.24, "O2": -2.29}, "initial_state_part_by_site_eV": {"O1": -3.79, "O2": -3.9}, "screening_part_by_site_eV": {"O1": 1.55, "O2": 1.61}, "counted_from": "the valence band's top", "reference_counted_from": "the Fermi level"}, "structure": {"cell": {"a": 10.029, "b": 6.955, "c": 5.446}, "sites": [["K", "8g", 0.1624, 0.1482, 0.25], ["Ti", "4c", 0, 0.5852, 0.25], ["O", "4c", 0, 0.8379, 0.25], ["O", "8e", 0.3737, 0, 0]], "relaxed_in": "r²SCAN", "starting_structure": "a calculated one from the Materials Project"}, "ground_state": {"method": "r²SCAN", "program": "our DFT code", "energy_above_hull_meV_per_atom": 0, "magnetic_order": "none"}, "run_times": {"this_property": ["Our DFT code, r²SCAN DFPT permittivity and Born charges with their ground state (12 atoms, 75 k-points, further k-points of its own for the field's response): 9 s on 16 vCPUs (AMD EPYC).", "pydefect, image-charge correction: 2 s on 4 vCPUs (AMD EPYC).", "Its runs, timed or not, include those on its reference."]}}